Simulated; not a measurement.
{"molecule": "AsH2Et", "what": "How ethylarsine ionises, takes up an electron and breaks into ions, in the gas", "formula": "C2H7As", "ligands": {"Et": "ethyl"}, "about": "Each species is calculated as one molecule in vacuum, in its lowest form found. Molecules are chosen to fill series, and some have never been made.", "series": ["The ions of MH2Et, in the gas", "The ions of AsH2X, in the gas", "The ions of AsHₙEt, in the gas", "The ions of AsH₃₋ₙEtₙ, in the gas", "Ions by the loss of H from MH2Et, in the gas", "Ions by the loss of H from AsH2X, in the gas", "Ions by the loss of Et from MH2Et, in the gas", "Ions by the loss of X from AsH2X, in the gas", "Ions by the loss of Et from AsHₙEt, in the gas"], "method": {"program": "PySCF 2.15.1, with density fitting. Our own code converges most of its orbitals, by direct minimisation, moves the atoms, and does some of its sums in a faster order.", "structures": "Relaxed in ωB97X-D3(BJ) and def2-TZVP (def2-SVP on C and H past 12 atoms), with core potentials beyond Kr, and with diffuse s and p functions for an anion. Differences of its forces gave the harmonic vibrations. Hirshfeld's charges and spins rest on spherical, spin-restricted Hartree–Fock atoms in their ground configurations, with fractional fillings.", "search": "A neutral's shapes, conformers and spins were searched with the learned potential OrbMol-v2, and then with DFT. Each ion was relaxed in its likely spins, first in def2-SVP, from the neutral's structure, from forms that the potential proposed and, with up to 8 atoms, from stretched and bent ones. It's the lowest form that any start reached, even if its bonds changed. Other isomers weren't searched for, and may lie lower.", "energies": "Differences of single points on those structures, with all electrons and scalar relativity (X2C), in x2c-TZVPPall with diffuse s, p and d functions (on H, x2c-TZVPall with a diffuse s). Each electronic state is the lowest found in ωB97X-D3(BJ), and the other methods start from it. Open shells are unrestricted, and so is a singlet where that was found to lower it. The main method is ωB97M-V, whose VV10 term is added after convergence, and B2GP-PLYP is a double hybrid. Each species has the spin that is lowest in ωB97M-V, unless all three other functionals put another lower. PBE0, and r²SCAN more so, tend to spread a hole or an extra electron too widely, which makes such ions too stable. An anion counts only if it holds its electron, in ωB97M-V and at its own structure, since the energy of one that doesn't depends on the basis.", "CCSD(T)": "On BHandHLYP's determinant of the same state, in x2c-QZVPPall with diffuse s to f functions (on H, x2c-TZVPPall with diffuse s and p). The empty orbitals are cut to the natural ones with fillings over about 10⁻⁴, and MP2 adds the rest. The valence is correlated, with the outer core of groups 1 to 12 and the filled d shell of groups 13 and 14. It isn't extrapolated to a complete basis.", "shared_terms": "Every method's value includes the same spin–orbit shift, from two-component X2C with Boettger's screening, in a split-valence basis, with 30% exact and 70% non-collinear Slater exchange, whose spin part is scaled where a transition metal's spin would otherwise change. In tests that scaling itself lowered a state by up to 0.14 eV (2% of an ionisation energy), and which states had it isn't recorded. The shift can also miss much of a degenerate level's lowering, which matters most in small radicals of heavy metals. Adiabatic values and thresholds are for 0 K, with the same unscaled zero-point energies. Vertical ones have none. An affinity is positive where the anion lies below the neutral.", "neutrals_whose_search_was_refined_in_PBE0-D3(BJ)_in_dft": ["AsH2Et", "AsH2", "C2H5"]}, "checks_against_measurements": ["On 58 measured vertical ionisation energies of main-group molecules (all closed-shell, and mostly halides, hydrides and organics), ωB97M-V is off by a mean of 0.14 eV (1.3%), which passes the limit of 3% that was set beforehand, as do its trends. Its mean signed error is -0.7%, and its largest is 0.64 eV. Its differences between related molecules are 8% off, and 123 of the 123 that are clearly not zero have the right sign. The other methods' mean errors are PBE0-D3(BJ) 2.6% on 58, r²SCAN-D4 3.9% on 58, B2GP-PLYP-D3(BJ) 1.5% on 58, CCSD(T) 0.8% on 57.", "On 34 measured adiabatic ionisation energies of main-group molecules (mostly small hydrides, halides and alkyls, and none of Ga, In, Sn or Zn), ωB97M-V is off by a mean of 0.16 eV (1.6%), which passes the limit of 3% that was set beforehand, as do its trends. Its mean signed error is -1.5%, and its largest is 0.49 eV. Its differences between related molecules are 6% off, and 62 of the 63 that are clearly not zero have the right sign. The other methods' mean errors are PBE0-D3(BJ) 2.0% on 52, r²SCAN-D4 2.6% on 52, B2GP-PLYP-D3(BJ) 1.4% on 52, CCSD(T) 0.7% on 52. Cases that ωB97M-V was probably fitted to don't count for it.", "On 16 measured thresholds of dissociative ionisation (of halomethanes, three hydrides and three carbonyls), ωB97M-V is off by a mean of 0.25 eV (2.1%), which passes the limit of 3% that was set beforehand, as do its trends. It had no case like this one, so this counts as unchecked.", "Vertical affinities and the other thresholds have no check of their own."], "check_of_the_search": "120 of these molecules, of up to 25 atoms, were drawn at random and calculated again from other starts, with twice the search. Of 63 main-group ones, 59 kept their ionisation energies and adiabatic affinity within 0.05 eV (about 0.5% of an ionisation energy), and in 1 a value changed by over 0.2 eV or only one search found the ion. Of 57 with a transition metal, 54 kept their ionisation energies and adiabatic affinity within 0.05 eV (about 0.5% of an ionisation energy), and in none a value changed by over 0.2 eV or only one search found the ion.", "check_in_a_second_code": "Psi4 1.11 repeated ωB97M-V's single points for 56 small molecules drawn at random, from its own first guess and with no search for the electronic state. Of 99 adiabatic ionisation energies and affinities, 88 agree within 0.02 eV (about 0.2% of an ionisation energy, or 1% of an affinity), and 9 differ by over 0.1 eV. In 8 of those Psi4's total energies are the higher, as they would be if it stopped in a higher state. The median difference is 0.3 meV. ", "ionisation": {"vertical_ionisation_energy": {"eV": {"ωB97M-V": 9.38, "PBE0-D3(BJ)": 9.3, "r²SCAN-D4": 9.27, "B2GP-PLYP-D3(BJ)": 9.35, "CCSD(T)": 9.44}, "agreement": "They agree on its sign, and span 0.17 eV (2% of ωB97M-V's).", "of_which_eV": {"spin–orbit": 0.0}}, "adiabatic_ionisation_energy": {"eV": {"ωB97M-V": 8.79, "PBE0-D3(BJ)": 8.71, "r²SCAN-D4": 8.72, "B2GP-PLYP-D3(BJ)": 8.74, "CCSD(T)": 8.83}, "agreement": "They agree on its sign, and span 0.12 eV (1% of ωB97M-V's).", "of_which_eV": {"zero-point": -0.01, "spin–orbit": 0.0}}, "the_ion's_relaxation_from_the_neutral's_structure_in_ωB97M-V_eV": -0.58, "the_orbital_that_is_emptied_in_ωB97M-V": {"percent_on": {"As 4p": 65, "C 2p": 14, "As 4s": 12, "H 1s": 8}, "rms_radius_Å": 1.8, "without_that_electron_it_is_a": "doublet"}}, "attachment": {"notes": ["At the neutral's structure, AsH2Et⁻ isn't bound in these calculations, so no vertical affinity is given.", "No form of AsH2Et⁻ was found that holds its electron and lies less than 1 eV above AsH2Et, in ωB97X-D3(BJ) and without zero-point energy."]}, "breaking": {"a_threshold_is": "The least energy that an electron has to bring, for two parts at rest in their lowest forms. An ion can appear later than that, since no barrier or rate of breaking is calculated, and attachment happens only at the molecule's resonances, which aren't calculated either. A negative threshold means that the step gives out energy. To break a bond into neutrals or an ion pair, an electron usually has to excite the molecule first, which can take several eV more than the energy given. Only the breaks that are listed were calculated, and another, such as one within a ligand or the loss of H2 or HX, may need less.", "breaks": [{"parts": [{"species": "AsHEt", "name": "ethylhydridoarsenic", "spins": {"AsHEt": "doublet", "AsHEt⁺": "singlet", "AsHEt⁻": "singlet"}, "in_ωB97M-V_eV": {"adiabatic ionisation energy": 7.87, "adiabatic electron affinity": 0.98}}, {"species": "H", "name": "hydrogen atom", "spins": {"H": "doublet", "H⁺": "singlet", "H⁻": "singlet"}, "in_ωB97M-V_eV": {"adiabatic ionisation energy": 13.45, "adiabatic electron affinity": 0.76}}], "thresholds": [{"bond dissociation energy at 0 K": "AsH2Et → AsHEt + H", "eV": {"ωB97M-V": 3.09, "PBE0-D3(BJ)": 3.01, "r²SCAN-D4": 3.03, "B2GP-PLYP-D3(BJ)": 3.02, "CCSD(T)": 3.11}, "agreement": "They agree on its sign, and span 0.10 eV (3% of ωB97M-V's).", "of_which_eV": {"zero-point": -0.26, "spin–orbit": 0.0}}, {"dissociative ionisation": "e⁻ + AsH2Et → AsHEt⁺ + H + 2 e⁻", "eV": {"ωB97M-V": 10.95, "PBE0-D3(BJ)": 10.9, "r²SCAN-D4": 10.99, "B2GP-PLYP-D3(BJ)": 10.95, "CCSD(T)": 11.07}, "agreement": "They agree on its sign, and span 0.17 eV (2% of ωB97M-V's).", "of_which_eV": {"zero-point": -0.25, "spin–orbit": 0.0}, "dissociation_energy_of_AsH2Et⁺_into_these_in_ωB97M-V_eV": 2.16}, {"dissociative ionisation": "e⁻ + AsH2Et → AsHEt + H⁺ + 2 e⁻", "eV": {"ωB97M-V": 16.54, "PBE0-D3(BJ)": 16.65, "r²SCAN-D4": 16.64, "B2GP-PLYP-D3(BJ)": 16.6, "CCSD(T)": 16.71}, "agreement": "They agree on its sign, and span 0.17 eV (1% of ωB97M-V's).", "of_which_eV": {"zero-point": -0.26, "spin–orbit": 0.0}, "dissociation_energy_of_AsH2Et⁺_into_these_in_ωB97M-V_eV": 7.75}, {"dissociative attachment": "e⁻ + AsH2Et → AsHEt⁻ + H", "eV": {"ωB97M-V": 2.11, "PBE0-D3(BJ)": 2.08, "r²SCAN-D4": 2.09, "B2GP-PLYP-D3(BJ)": 2.09, "CCSD(T)": 2.07}, "agreement": "They agree on its sign, and span 0.04 eV (2% of ωB97M-V's).", "of_which_eV": {"zero-point": -0.29, "spin–orbit": 0.0}}, {"dissociative attachment": "e⁻ + AsH2Et → AsHEt + H⁻", "eV": {"ωB97M-V": 2.32, "PBE0-D3(BJ)": 2.43, "r²SCAN-D4": 2.35, "B2GP-PLYP-D3(BJ)": 2.51, "CCSD(T)": 2.38}, "agreement": "They agree on its sign, and span 0.19 eV (8% of ωB97M-V's).", "of_which_eV": {"zero-point": -0.26, "spin–orbit": 0.0}}, {"ion pair": "e⁻ + AsH2Et → AsHEt⁺ + H⁻ + e⁻", "eV": {"ωB97M-V": 10.19, "PBE0-D3(BJ)": 10.32, "r²SCAN-D4": 10.31, "B2GP-PLYP-D3(BJ)": 10.44, "CCSD(T)": 10.35}, "agreement": "They agree on its sign, and span 0.25 eV (2% of ωB97M-V's).", "of_which_eV": {"zero-point": -0.25, "spin–orbit": 0.0}}]}, {"parts": [{"species": "AsH2", "name": "arsenic dihydride", "spins": {"AsH2": "doublet", "AsH2⁺": "singlet", "AsH2⁻": "singlet"}, "in_ωB97M-V_eV": {"adiabatic ionisation energy": 9.31, "adiabatic electron affinity": 1.19}}, {"species": "C2H5", "name": "ethyl radical", "spins": {"C2H5": "doublet", "C2H5⁺": "singlet", "C2H5⁻": "singlet"}, "in_ωB97M-V_eV": {"adiabatic ionisation energy": 7.99, "adiabatic electron affinity": -0.24}}], "thresholds": [{"bond dissociation energy at 0 K": "AsH2Et → AsH2 + C2H5", "eV": {"ωB97M-V": 2.55, "PBE0-D3(BJ)": 2.5, "r²SCAN-D4": 2.33, "B2GP-PLYP-D3(BJ)": 2.51, "CCSD(T)": 2.54}, "agreement": "They agree on its sign, and span 0.22 eV (9% of ωB97M-V's).", "of_which_eV": {"zero-point": -0.27, "spin–orbit": 0.0}}, {"dissociative ionisation": "e⁻ + AsH2Et → AsH2⁺ + C2H5 + 2 e⁻", "eV": {"ωB97M-V": 11.85, "PBE0-D3(BJ)": 12.0, "r²SCAN-D4": 12.0, "B2GP-PLYP-D3(BJ)": 11.86, "CCSD(T)": 11.89}, "agreement": "They agree on its sign, and span 0.15 eV (1% of ωB97M-V's).", "of_which_eV": {"zero-point": -0.27, "spin–orbit": -0.01}, "dissociation_energy_of_AsH2Et⁺_into_these_in_ωB97M-V_eV": 3.06}, {"dissociative ionisation": "e⁻ + AsH2Et → AsH2 + C2H5⁺ + 2 e⁻", "eV": {"ωB97M-V": 10.54, "PBE0-D3(BJ)": 10.67, "r²SCAN-D4": 10.62, "B2GP-PLYP-D3(BJ)": 10.6, "CCSD(T)": 10.63}, "agreement": "They agree on its sign, and span 0.13 eV (1% of ωB97M-V's).", "of_which_eV": {"zero-point": -0.23, "spin–orbit": 0.0}, "dissociation_energy_of_AsH2Et⁺_into_these_in_ωB97M-V_eV": 1.75}, {"dissociative attachment": "e⁻ + AsH2Et → AsH2⁻ + C2H5", "eV": {"ωB97M-V": 1.36, "PBE0-D3(BJ)": 1.34, "r²SCAN-D4": 1.17, "B2GP-PLYP-D3(BJ)": 1.38, "CCSD(T)": 1.32}, "agreement": "They agree on its sign, and span 0.21 eV (15% of ωB97M-V's).", "of_which_eV": {"zero-point": -0.29, "spin–orbit": 0.0}}, {"dissociative attachment": "e⁻ + AsH2Et → AsH2 + C2H5⁻", "eV": {"ωB97M-V": 2.79, "PBE0-D3(BJ)": 2.89, "r²SCAN-D4": 2.77, "B2GP-PLYP-D3(BJ)": 2.85, "CCSD(T)": 2.77}, "agreement": "They agree on its sign, and span 0.12 eV (4% of ωB97M-V's).", "of_which_eV": {"zero-point": -0.31, "spin–orbit": 0.0}}, {"ion pair": "e⁻ + AsH2Et → AsH2⁻ + C2H5⁺ + e⁻", "eV": {"ωB97M-V": 9.35, "PBE0-D3(BJ)": 9.5, "r²SCAN-D4": 9.46, "B2GP-PLYP-D3(BJ)": 9.47, "CCSD(T)": 9.41}, "agreement": "They agree on its sign, and span 0.15 eV (2% of ωB97M-V's).", "of_which_eV": {"zero-point": -0.25, "spin–orbit": 0.0}}]}], "notes": ["In ωB97M-V the lowest dissociative ionisation here is e⁻ + AsH2Et → AsH2 + C2H5⁺ + 2 e⁻, at 10.54 eV. It's the lowest in the other methods too.", "In ωB97M-V the lowest dissociative attachment here is e⁻ + AsH2Et → AsH2⁻ + C2H5, at 1.36 eV. It's the lowest in the other methods too."]}, "structures": [{"species": "AsH2Et", "spin": "singlet", "in_ωB97X-D3(BJ)": {"parts": [{"part": "As", "count": 1, "Hirshfeld_charge_e": 0.09}, {"part": "H", "count": 2, "distances_Å": {"As–H": 1.52}, "Hirshfeld_charge_e": -0.02}, {"part": "Et", "count": 1, "distances_Å": {"As–C": 1.968}, "Hirshfeld_charge_e": -0.05}], "angles_degrees": {"C–As–H": [96], "H–As–H": [92]}, "zero_point_energy_eV": 2.236, "atoms_Å": "As 0.000 0.000 0.000; H 0.262 -1.497 0.030; H -1.252 -0.171 -0.844; C -2.000 -1.004 1.936; C -0.941 0.071 1.727; H -1.561 -2.003 1.875; H -2.779 -0.939 1.172; H -2.479 -0.904 2.915; H -1.376 1.071 1.798; H -0.167 0.014 2.498"}}, {"species": "AsH2Et⁺", "spin": "doublet", "⟨S²⟩_in_ωB97M-V": 0.75, "starts_relaxed": {"by the learned potential": 22, "by DFT": 3}, "in_ωB97X-D3(BJ)": {"parts": [{"part": "As", "count": 1, "Hirshfeld_charge_e": 0.57, "Hirshfeld_spin": 0.78}, {"part": "H", "count": 2, "distances_Å": {"As–H": 1.498}, "Hirshfeld_charge_e": 0.08, "Hirshfeld_spin": 0.04}, {"part": "Et", "count": 1, "distances_Å": {"As–C": 1.931}, "Hirshfeld_charge_e": 0.27, "Hirshfeld_spin": 0.14}], "angles_degrees": {"C–As–H": [112], "H–As–H": [107]}, "zero_point_energy_eV": 2.223, "atoms_Å": "As 0.000 0.000 0.000; H 0.898 -1.147 0.349; H -0.485 -0.242 -1.396; C -2.271 -1.094 1.236; C -1.454 0.203 1.255; H -1.683 -1.958 1.550; H -2.710 -1.291 0.256; H -3.091 -0.972 1.950; H -2.024 1.075 0.933; H -1.000 0.410 2.225"}}], "run_times": ["ωB97X-D3(BJ) relaxations of a neutral species, with its vibrations, and its single points in four functionals and with spin–orbit coupling, and its ions at that structure, its Hartree–Fock orbitals and its dipole in small fields, in PySCF, 5 runs (1 to 10 atoms): 6 to 408 s each on 4 vCPUs (AMD EPYC).", "CCSD(T) in a quadruple-zeta basis, in PySCF, 14 runs (1 to 10 atoms): 4 to 253 s each on 4 vCPUs (AMD EPYC, Intel Xeon).", "search over the ions' shapes, conformers and spins, with the learned potential OrbMol-v2, 4 runs (3 to 10 atoms): 16 to 47 s each on 4 vCPUs (AMD EPYC).", "ωB97X-D3(BJ) relaxations of a cation, with its vibrations, and its single points in four functionals and with spin–orbit coupling, in PySCF, 5 runs (1 to 10 atoms): 4 to 486 s each on 4 vCPUs (AMD EPYC).", "ωB97X-D3(BJ) relaxations of an anion, in PySCF (10 atoms): 171 s on 4 vCPUs (AMD EPYC).", "search over shapes, conformers and spins, with the learned potential OrbMol-v2 (9 atoms): 16 s on 4 vCPUs (AMD EPYC).", "ωB97X-D3(BJ) relaxations of an anion, with its vibrations, and its single points in four functionals and with spin–orbit coupling, in PySCF, 4 runs (1 to 9 atoms): 4 to 203 s each on 4 vCPUs (AMD EPYC, Intel Xeon)."]}